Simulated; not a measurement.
{"formula": "Zr2TiAuC", "space_group": "P4/mmm", "property": "orbital make-up of the electronic states", "method": {"name": "r²SCAN, with Löwdin's projections of the states", "program": "our DFT code", "known_error": "In our tests on 61 crystals, our DFT code and VASP agreed within 0.05 eV on a centre and 1 point on a share nine times in ten, but another choice of orbitals often changes a share by 10 to 60% of itself, and typically moves a centre by 0.1 eV, or by 0.3 for an early metal's d and 0.7 for a metal's p."}, "notes": ["Our DFT code projects the states on free atoms' orbitals, made orthogonal by Löwdin's method, and our own script averages over energy, so counts and shares are approximate.", "A shell's centre is the mean energy of the middle 80% of its filled states, over all its element's atoms, and its marks are the means around their 10% and 90% points. Its count includes its share of the bonds, so a formally empty shell has one too.", "Energies are from the Fermi level, and states are counted down to −12 eV, or −17 for Zr 4d, Ti 3d and C 2p. A shell may have gaps between its marks, so its centre is a mean and needn't be a level. Weight in a distant band can pull a mark far out, and the centre too.", "Densities of states are of both spins, and are converged to about 5%, except beside narrow peaks and in dips. Those at the Fermi level are averaged over about 0.1 eV, so beside a steep edge they take in its tail.", "The rest of the states lies in shells that aren't named, such as most elements' outer s, or in no orbital, as between the atoms. Most metals' empty p shells aren't projected on, so their neighbours' counts and shares take in part of that weight.", "These states are calculated without spin–orbit coupling, which would split Au 5d."], "values": {"filled_shells": {"Zr 4d": {"electrons_per_atom": 3.0, "centre_eV": -2.44, "lower_mark_eV": -6.3, "upper_mark_eV": -0.5}, "Ti 3d": {"electrons_per_atom": 2.8, "centre_eV": -1.93, "lower_mark_eV": -5.4, "upper_mark_eV": -0.4}, "Au 5d": {"electrons_per_atom": 9.5, "centre_eV": -4.83, "lower_mark_eV": -5.3, "upper_mark_eV": -4.1}, "C 2p": {"electrons_per_atom": 3.4, "centre_eV": -3.45, "lower_mark_eV": -5.2, "upper_mark_eV": -1.9}}, "states_at_the_fermi_level_per_eV_per_atom": 0.41, "mean_states_per_eV_per_atom_in_ranges_from_the_fermi_level": {"−1.5 to 0 eV": 0.74, "−0.3 to 0 eV": 0.38, "0 to 0.3 eV": 0.79, "0 to 1.5 eV": 0.78}, "shares_at_the_fermi_level_percent": {"Zr 4d": 46, "Ti 3d": 39, "Au 5d": 6, "C 2p": 2, "the rest": 7}, "states_at_the_fermi_level_per_eV_per_atom_of_its_element": {"Zr 4d": 0.47, "Ti 3d": 0.8, "Au 5d": 0.12, "C 2p": 0.05}}, "structure": {"cell": {"a": 4.5, "c": 4.202}, "sites": [["Zr", "2e", 0, 0.5, 0.5], ["Ti", "1a", 0, 0, 0], ["Au", "1c", 0.5, 0.5, 0], ["C", "1b", 0, 0, 0.5]], "relaxed_in": "r²SCAN", "starting_structure": "a calculated one from the Alexandria database"}, "ground_state": {"method": "r²SCAN", "program": "our DFT code", "energy_above_hull_meV_per_atom": 76, "magnetic_order": "none"}, "notes_on_the_results": {"notes": ["Within 1.5 eV of the Fermi level the density of states, per eV and atom and averaged over about 0.1 eV, is highest (1.13) at −1.10 eV. It stays above half of that from −1.38 to −0.38 eV. Within 1.5 eV of the Fermi level it is lowest (0.36) at −0.10 eV."]}, "run_times": {"this_property": ["Our DFT code, r²SCAN single point with density of states (5 atoms, 576 k-points, 3,600-point k-mesh for the density of states): 24 s on 4 vCPUs (AMD EPYC)."]}}